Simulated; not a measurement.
{"formula": "NiF2", "space_group": "P4_2/mnm", "property": "the elastic constants, and the bulk, shear and Young's moduli", "method": {"name": "small strains, starting from the crystal as relaxed in r²SCAN+U (U = 2.4 eV on Ni)", "program": "our DFT code", "run_in": "r²SCAN+U", "as_run": ["Our DFT code strained the relaxed crystal, in r²SCAN+U."], "in_general": "The cell is strained slightly along each independent direction, its atoms are relaxed, and the elastic constants are read from the stresses, in the ground state's own method and magnetic order. The moduli are Hill's means for a dense polycrystal at 0 K. They say how a perfect crystal gives at first, and nothing of when it yields or breaks. Our DFT code, VASP or ABINIT gives the forces and stresses, and our own scripts fit the constants to them. Outside our DFT code they also relax the atoms, and they correct VASP's stress for its cutoff."}, "notes": ["Our DFT code strained the relaxed crystal, in r²SCAN+U."], "caution": "Some of these results are doubtful; see the notes after them.", "values": {"bulk_modulus_in_GPa": 125, "shear_modulus_in_GPa": 43, "Young's_modulus_in_GPa": 116}, "structure": {"cell": {"a": 4.663, "c": 3.072}, "sites": [["Ni", "2a", 0, 0, 0], ["F", "4f", 0.303, 0.303, 0]], "relaxed_in": "r²SCAN+U (U = 2.4 eV on Ni)", "starting_structure": "a measured one from the Crystallography Open Database"}, "notes_on_the_results": {"notes": ["Elastic constants in GPa (atoms relaxed under strains of about 1%, x along a and y in the plane of a and b): C₁₁ = 145, C₁₂ = 119, C₁₃ = 96.0, C₃₃ = 222, C₄₄ = 45.1, C₆₆ = 104.", "A polycrystal, by Hill's mean: bulk modulus 125 GPa, shear modulus 43.1 GPa, Young's modulus 116 GPa, Poisson's ratio 0.35. The crystal is so anisotropic that the mean is only a rough guide, since Reuss's and Voigt's bounds put the shear modulus between 33.9 and 52.3 GPa."]}, "run_times": {"this_calculation": ["Our DFT code, r²SCAN+U relaxation in a fixed cell for the elastic constants, 2 runs (6 atoms, 300 k-points, spin-polarised): 49 s (4 steps) and 70 s (5 steps) on 16 vCPUs (Intel Xeon).", "Our DFT code, r²SCAN+U relaxation in a fixed cell for the elastic constants, 3 runs (6 atoms, 300 k-points, spin-polarised): from 24 s (1 step) to 46 s (4 steps) on 4 vCPUs (Intel Xeon), summing to 1.9 min.", "Together these used 39 vCPU-minutes."]}}